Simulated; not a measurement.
{"formula": "TiPN3", "space_group": "Amm2", "property": "orbital make-up of the electronic states", "method": {"name": "r²SCAN, with Löwdin's projections of the states", "program": "our DFT code", "known_error": "In our tests on 61 crystals, our DFT code and VASP agreed within 0.05 eV on a centre and 1 point on a share nine times in ten, but another choice of orbitals often changes a share by 10 to 60% of itself, and typically moves a centre by 0.1 eV, or by 0.3 for an early metal's d and 0.7 for a metal's p."}, "notes": ["Our DFT code projects the states on free atoms' orbitals, made orthogonal by Löwdin's method, and our own script averages over energy, so counts and shares are approximate.", "A shell's centre is the mean energy of the middle 80% of its filled states, over all its element's atoms, and its marks are the means around their 10% and 90% points. Its count includes its share of the bonds, so a formally empty shell has one too.", "What a shell has below the lowest energy that is counted, as in the 2s bands of N, O and F, is left out, so its count can be short.", "Energies are from the valence-band top, and states are counted down to −12 eV. A shell may have gaps between its marks, so its centre is a mean and needn't be a level. Weight in a distant band can pull a mark far out, and the centre too.", "The shares of the highest filled and the lowest empty state are means over any states that are degenerate with them. Those within 0.3 eV can differ, since a flatter band nearby can outweigh that state.", "The rest of the states lies in shells that aren't named, such as most elements' outer s, or in no orbital, as between the atoms. Most metals' empty p shells aren't projected on, so their neighbours' counts and shares take in part of that weight."], "caution": "The crystal's structure or ground state is in some doubt; see the notes after the results.", "values": {"filled_shells": {"Ti 3d": {"electrons_per_atom": 2.2, "centre_eV": -3.62, "lower_mark_eV": -6.9, "upper_mark_eV": -1.3}, "P 3p": {"electrons_per_atom": 1.3, "centre_eV": -6.46, "lower_mark_eV": -9.6, "upper_mark_eV": -3.7}, "N 2p": {"electrons_per_atom": 4.3, "centre_eV": -3.69, "lower_mark_eV": -7.4, "upper_mark_eV": -1.0}}, "shares_within_0.3_eV_of_the_valence_band_top_percent": {"N 2p": 90, "Ti 3d": 7, "P 3p": 1, "the rest": 2}, "shares_within_0.3_eV_of_the_conduction_band_bottom_percent": {"Ti 3d": 82, "N 2p": 6, "P 3p": 2, "the rest": 10}, "shares_of_the_highest_filled_state_percent": {"N 2p": 91, "Ti 3d": 8, "the rest": 1}, "shares_of_the_lowest_empty_state_percent": {"Ti 3d": 81, "N 2p": 6, "the rest": 13}}, "structure": {"cell": {"a": 2.825, "b": 5.312, "c": 8.491}, "sites": [["Ti", "2a", 0, 0, 0], ["P", "2b", 0.5, 0, 0.3471], ["N", "2a", 0, 0, 0.2353], ["N", "4e", 0.5, 0.2452, 0.9485]], "relaxed_in": "r²SCAN", "starting_structure": "a calculated one from the Alexandria database"}, "ground_state": {"method": "r²SCAN", "program": "our DFT code", "energy_above_hull_meV_per_atom": 124, "magnetic_order": "none"}, "notes_on_the_results": {"notes": ["The remaining notes are on the crystal's structure and ground state.", "The crystal lies 124 meV per atom above another structure of this formula, one from our own calculations in space group C2/c.", "At its size, the gap in r²SCAN is typically 20 to 40% too narrow, by our tests, and can be under half the real one."]}, "run_times": {"this_property": ["Our DFT code, r²SCAN single point with density of states (5 atoms, 490 k-points, 2,880-point k-mesh for the density of states): 32 s on 4 vCPUs (AMD EPYC)."]}}